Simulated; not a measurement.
{"formula": "RhPt2Zn5", "space_group": "I4/mmm", "property": "Bader charges", "method": {"name": "r²SCAN, with Bader's analysis of the density", "program": "our DFT code", "known_error": "In our tests on over 100 crystals, our DFT code's and VASP's mean charges of an element differed by 0.01 e in the median, and by about 0.3 e at most, in perchlorates, where our DFT code's match a calculation with all the electrons."}, "notes": ["Sites are numbered by element in the order of the structure's list, and are given only where an element's atoms differ by 0.05 e or more.", "A Bader charge is not an oxidation state: in a salt it's usually smaller, and in an alloy it also counts how the atoms share the space.", "Our own script averages the atoms' charges, and gives any maximum of the density on a bond between two like atoms of a non-metal or metalloid to those atoms.", "Electrons between the atoms, as in an electride, count as an atom's unless the density has a maximum there.", "The values leave out spin–orbit coupling."], "values": {"mean_charges_e": {"Rh": -0.69, "Pt": -0.67, "Zn": 0.41}, "charges_of_unlike_sites_e": {"Zn1": 0.26, "Zn2": 0.44}, "mean_basin_volumes_Å3": {"Rh": 18.1, "Pt": 17.8, "Zn": 11.5}}, "structure": {"cell": {"a": 3.904, "c": 14.607}, "sites": [["Rh", "2a", 0, 0, 0], ["Pt", "4e", 0, 0, 0.2472], ["Zn", "2b", 0, 0, 0.5], ["Zn", "8g", 0, 0.5, 0.1259]], "relaxed_in": "r²SCAN", "starting_structure": "a calculated one from the Alexandria database"}, "ground_state": {"method": "r²SCAN", "program": "our DFT code", "energy_above_hull_meV_per_atom": 34, "magnetic_order": "none"}, "run_times": {"this_property": ["Our DFT code, r²SCAN single point with Bader charges (8 atoms, 800 k-points): 37 s on 4 vCPUs (Intel Xeon)."]}}